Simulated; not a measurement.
{"material": "amorphous SiO₂/largely crystalline HfO₂ with an oxide layer of 75% Lu and 25% Dy", "family": "dipole layers between amorphous silica and largely crystalline hafnia", "design": {"dopant": "Dy", "codopant": "Lu", "share": 75}, "added_cations_1e14_per_cm2": {"Dy": 1.81, "Lu": 5.44}, "method": "Learned potentials made this structure. NEP89 quenched the two films, and PET-MAD relaxed them, and then, with every mass set to 25 u, melted the middle of the stack at 5000 K, held it at 3200 K for 4.5 ps, cooled it to 1400 K in 9 ps and then to 100 K, and relaxed it. r²SCAN in our DFT code at 500 eV (PAW, Γ point, dipole correction) then relaxed it for up to 12 steps, towards 0.12 eV/Å. Atoms tagged 0 stayed where the potentials put them, and those tagged 2 moved as one body. The undoped stacks' and crystalline oxides' values were calculated beforehand in our DFT code, with the same PAW files. A threshold shift is the vacuum step of a blank, which is the same stack with a layer of HfO₂, less this stack's. The learned potential is poor for open 4f shells, so it melted Y in place of Dy, and only the DFT relaxation tells the two apart. There Dy is trivalent, with its 4f electrons held in the core, so their levels are left out of the gap.", "check_against_measurements": "This method missed its check: for six elements, differences between mean shifts were 0.32 V off, where 0.25 was allowed and predicting no change gives 0.44. That supports a large change's direction, and not its size. The other quantities are unchecked. Measured with Dy alone, in other stacks: about −0.25 V from a 1 nm cap, of which an unknown share reached the interface (Van Elshocht et al., Journal of Vacuum Science and Technology B 27, 209, 2009). No measured shift was compared for Lu.", "limits": "There is no silicon channel, gate metal or fixed charge, and the layer was put at the interface by hand. The potentials have no explicit long-range electrostatics. PET-MAD's energies favour large dipoles more than r²SCAN's do, so it probably exaggerates differences between layers. The slab's free faces can set its gap. The melt's height is fixed by an assumed volume for each oxide, which the added thickness mostly repeats.", "note": "This is one small glass. Its step scatters from glass to glass by 0.6 to 1.2 V, depending on the layer, so only the mean of many is a prediction. A state's shares are as our DFT code divides it among the atoms, and another division would give other shares.", "caution": "Some of these results are doubtful; see the notes after them.", "zero_of_the_shifts": "The blank only adds HfO₂ to HfO₂, which should shift nothing, yet its vacuum step lies 0.26 ± 0.05 V from that of the stack with no layer, for an unknown cause. So the zero of these shifts is unsure by about that much, and those from the blank were mostly more negative than the measured ones.", "threshold_shift_of_all_cells_V": {"mean": -0.384, "standard_error": 0.072, "cells": 127, "mean_from_the_stack_with_no_layer": -0.117}, "r2SCAN": {"vacuum_step_hafnia_less_silica_eV": -1.412, "slab_gap_eV": 4.033, "highest_filled_state_shares": {"O": 0.92, "Si": 0.03, "Hf": 0.0, "Lu": 0.04, "Dy": 0.01}, "lowest_empty_state_shares": {"O": 0.41, "Si": 0.0, "Hf": 0.59, "Lu": 0.0, "Dy": 0.0}, "threshold_shift_V": -0.173, "largest_force_left_eV_per_angstrom": 0.077, "dopants": {"Dy": {"effective_coordination_number": 4.4, "oxygen_bond_angstrom": 2.223, "share_of_its_oxygens_on_Si": 0.7, "share_of_its_oxygens_on_Hf": 0.4}, "Lu": {"effective_coordination_number": 5.31, "oxygen_bond_angstrom": 2.203, "share_of_its_oxygens_on_Si": 0.48, "share_of_its_oxygens_on_Hf": 0.59}}, "Si_O_Si_bridges": 39, "oxygens_on_one_Si": 18, "O_O_bonds": 0}, "structure_from_the_learned_potentials": {"cell_angstrom": [10.5, 10.5, 29.0], "elements": "O O Si O O O O Si O O O Si O O O Si O Si Si O O O O O O O Si O Si Si O O O Si O O Si O Si O Si O O O O Si O O Si O Si O O O O Si O O Si O O Si Si O O Si Si O Si Si O O O Hf O Hf O Hf Hf Hf Hf Hf O O O O O Hf O O O O O O O Hf O Hf O Hf O Hf O O Hf O Hf O Hf O O O Hf O O O O Hf O O O O O Hf O Hf Hf O O O Hf O Hf O O O O Hf O Hf O O O O O O O Lu O O Lu O Lu O Dy Lu O O Lu O Dy Lu O O", "tags": "01110110011110011111010011011001010100000110011000001100011110110000110111122212122222121112121122212221112212111122212212121121121111112222212111111111111111111111", "positions_angstrom": [[8.967, 6.445, 8.337], [1.533, 9.964, 17.802], [2.889, 2.543, 11.553], [4.899, 6.854, 9.803], [9.405, 0.626, 8.223], [8.668, 7.108, 17.855], [9.135, 5.116, 10.519], [9.169, 3.607, 6.468], [5.308, 5.463, 5.51], [3.289, 4.344, 15.352], [10.409, 0.85, 15.749], [6.312, 7.929, 14.968], [3.153, 3.367, 12.917], [7.286, 8.563, 8.101], [1.901, 3.538, 7.75], [6.033, 10.27, 13.077], [8.696, 0.141, 10.74], [2.088, 4.319, 9.148], [9.735, 10.323, 9.575], [2.916, 9.624, 9.975], [4.008, 9.13, 7.59], [3.662, 4.66, 9.261], [6.119, 5.39, 7.942], [0.86, 5.498, 9.011], [5.11, 0.424, 14.164], [5.392, 10.281, 11.522], [3.455, 10.267, 8.586], [6.814, 1.798, 10.651], [1.839, 10.169, 11.076], [6.698, 5.622, 6.39], [3.082, 10.198, 5.428], [1.881, 3.436, 10.547], [2.336, 0.606, 7.762], [9.065, 0.824, 16.667], [7.866, 4.524, 6.043], [2.306, 1.049, 11.84], [9.377, 0.523, 6.596], [7.292, 7.122, 6.035], [1.704, 3.716, 6.148], [3.676, 7.601, 5.294], [1.979, 0.696, 6.167], [0.658, 0.23, 10.142], [8.886, 4.572, 18.198], [3.804, 6.419, 7.474], [4.608, 0.813, 9.108], [2.527, 3.204, 14.412], [7.694, 7.464, 10.418], [8.884, 2.026, 6.144], [8.414, 7.812, 9.012], [9.402, 3.874, 8.054], [4.685, 5.792, 8.665], [0.396, 0.261, 6.019], [9.279, 6.779, 12.436], [1.584, 6.636, 13.723], [2.661, 4.949, 5.585], [9.754, 5.168, 8.958], [0.123, 4.007, 5.786], [6.738, 5.856, 12.083], [8.054, 1.323, 11.635], [3.673, 7.858, 12.674], [7.304, 6.65, 15.268], [7.172, 8.71, 6.467], [8.158, 6.234, 11.449], [4.386, 2.364, 11.02], [8.358, 9.813, 6.098], [4.127, 9.036, 5.973], [3.829, 6.07, 5.891], [2.122, 2.226, 5.591], [2.22, 8.114, 13.282], [5.326, 1.154, 10.535], [5.762, 9.239, 5.801], [9.705, 8.744, 9.231], [5.361, 2.128, 17.797], [7.103, 3.428, 18.204], [3.698, 1.788, 19.812], [3.677, 9.488, 22.171], [0.175, 5.607, 23.651], [1.924, 1.651, 23.274], [3.732, 8.626, 18.186], [7.172, 4.244, 22.181], [5.37, 6.016, 19.594], [1.925, 6.904, 23.279], [8.915, 5.654, 21.699], [7.177, 8.052, 23.706], [8.913, 0.403, 21.688], [0.175, 8.05, 23.701], [3.501, 9.752, 19.895], [0.174, 4.241, 22.176], [0.172, 1.842, 19.796], [3.739, 9.912, 16.549], [7.039, 4.517, 19.954], [5.428, 8.374, 21.89], [2.737, 1.77, 15.113], [1.924, 5.653, 21.695], [6.696, 9.087, 16.026], [0.288, 3.414, 18.305], [7.172, 2.799, 23.703], [7.174, 9.49, 22.171], [8.921, 3.128, 21.887], [8.848, 6.014, 19.615], [8.924, 8.374, 21.887], [0.174, 9.489, 22.172], [7.169, 0.357, 23.645], [0.264, 4.539, 20.007], [8.931, 5.574, 16.119], [0.112, 9.798, 20.008], [8.92, 1.653, 23.273], [5.423, 3.127, 21.889], [1.822, 0.62, 19.525], [5.426, 5.656, 21.697], [7.816, 1.243, 15.764], [5.511, 9.978, 18.21], [2.011, 0.084, 15.843], [9.174, 4.687, 14.296], [3.676, 0.354, 23.644], [1.926, 3.124, 21.884], [0.175, 2.797, 23.696], [9.013, 0.628, 19.634], [5.422, 0.404, 21.685], [3.675, 8.048, 23.701], [7.254, 1.844, 19.564], [1.925, 8.374, 21.887], [0.176, 7.028, 19.561], [5.426, 6.903, 23.284], [7.266, 4.13, 16.287], [3.65, 3.251, 18.444], [5.423, 1.65, 23.274], [3.636, 7.098, 19.849], [3.708, 4.5, 20.055], [0.167, 0.356, 23.644], [5.516, 0.785, 19.637], [2.165, 7.299, 17.696], [1.953, 6.03, 19.601], [7.309, 9.836, 20.044], [1.956, 2.13, 17.979], [8.955, 10.033, 17.716], [7.172, 5.607, 23.661], [8.924, 6.904, 23.283], [3.672, 2.796, 23.703], [3.675, 4.24, 22.178], [1.922, 0.401, 21.691], [4.878, 7.199, 15.137], [3.675, 5.606, 23.653], [5.298, 7.347, 17.97], [9.054, 2.39, 12.295], [0.95, 3.441, 14.06], [1.981, 9.096, 14.588], [0.087, 8.272, 17.827], [10.428, 6.974, 16.077], [0.144, 4.309, 16.464], [5.646, 0.468, 16.167], [6.379, 8.667, 13.431], [5.415, 7.489, 11.633], [2.106, 4.688, 18.066], [0.161, 5.272, 12.771], [9.452, 2.609, 14.35], [7.434, 0.566, 12.944], [7.107, 7.053, 19.884], [7.111, 8.525, 18.228], [9.141, 2.036, 17.809], [5.45, 5.244, 15.728], [1.695, 5.848, 16.042], [5.263, 4.659, 17.959], [1.422, 8.993, 12.091]]}, "structure_after_r2SCAN": {"cell_angstrom": [10.5, 10.5, 29.0], "elements": "O O Si O O O O Si O O O Si O O O Si O Si Si O O O O O O O Si O Si Si O O O Si O O Si O Si O Si O O O O Si O O Si O Si O O O O Si O O Si O O Si Si O O Si Si O Si Si O O O Hf O Hf O Hf Hf Hf Hf Hf O O O O O Hf O O O O O O O Hf O Hf O Hf O Hf O O Hf O Hf O Hf O O O Hf O O O O Hf O O O O O Hf O Hf Hf O O O Hf O Hf O O O O Hf O Hf O O O O O O O Lu O O Lu O Lu O Dy Lu O O Lu O Dy Lu O O", "tags": "01110110011110011111010011011001010100000110011000001100011110110000110111122212122222121112121122212221112212111122212212121121121111112222212111111111111111111111", "positions_angstrom": [[8.967, 6.445, 8.337], [1.329, 10.146, 17.671], [2.872, 2.544, 11.534], [4.89, 6.876, 9.78], [9.405, 0.626, 8.223], [8.471, 7.282, 17.722], [9.124, 5.142, 10.521], [9.169, 3.607, 6.468], [5.308, 5.463, 5.51], [3.112, 4.402, 15.308], [10.212, 0.936, 15.607], [6.145, 8.027, 14.905], [3.082, 3.39, 12.894], [7.286, 8.563, 8.101], [1.901, 3.538, 7.75], [5.99, 10.363, 13.014], [8.686, 0.166, 10.732], [2.085, 4.321, 9.142], [9.731, 10.332, 9.574], [2.898, 9.619, 9.96], [4.008, 9.13, 7.59], [3.656, 4.67, 9.268], [6.119, 5.39, 7.942], [0.86, 5.498, 9.011], [5.02, 0.563, 14.03], [5.386, 10.327, 11.461], [3.455, 10.267, 8.586], [6.808, 1.848, 10.58], [1.813, 10.184, 11.036], [6.698, 5.622, 6.39], [3.082, 10.198, 5.428], [1.867, 3.424, 10.523], [2.336, 0.606, 7.762], [8.875, 0.947, 16.542], [7.866, 4.524, 6.043], [2.317, 1.04, 11.82], [9.377, 0.523, 6.596], [7.292, 7.122, 6.035], [1.704, 3.716, 6.148], [3.676, 7.601, 5.294], [1.979, 0.696, 6.167], [0.653, 0.282, 10.106], [8.696, 4.737, 18.051], [3.804, 6.419, 7.474], [4.608, 0.813, 9.108], [2.383, 3.255, 14.358], [7.664, 7.483, 10.399], [8.884, 2.026, 6.144], [8.414, 7.812, 9.012], [9.402, 3.874, 8.054], [4.685, 5.792, 8.665], [0.396, 0.261, 6.019], [9.25, 6.835, 12.396], [1.486, 6.653, 13.624], [2.661, 4.949, 5.585], [9.754, 5.168, 8.958], [0.123, 4.007, 5.786], [6.686, 5.899, 12.064], [8.036, 1.377, 11.575], [3.566, 7.912, 12.6], [7.148, 6.763, 15.168], [7.172, 8.71, 6.467], [8.112, 6.277, 11.445], [4.379, 2.4, 11.018], [8.358, 9.813, 6.098], [4.127, 9.036, 5.973], [3.829, 6.07, 5.891], [2.122, 2.226, 5.591], [2.102, 8.14, 13.197], [5.322, 1.203, 10.503], [5.762, 9.239, 5.801], [9.7, 8.749, 9.249], [5.162, 2.302, 17.634], [6.918, 3.599, 18.046], [3.51, 1.996, 19.659], [3.466, 9.702, 22.026], [-0.036, 5.821, 23.506], [1.713, 1.866, 23.13], [3.532, 8.788, 18.094], [6.961, 4.458, 22.036], [5.177, 6.193, 19.447], [1.714, 7.118, 23.134], [8.704, 5.869, 21.555], [6.966, 8.266, 23.561], [8.702, 0.618, 21.543], [-0.036, 8.264, 23.557], [3.285, 9.956, 19.775], [-0.037, 4.455, 22.032], [-0.037, 2.042, 19.668], [3.537, 9.988, 16.402], [6.84, 4.701, 19.802], [5.216, 8.588, 21.746], [2.63, 1.828, 15.063], [1.713, 5.868, 21.551], [6.474, 9.206, 15.948], [0.096, 3.592, 18.171], [6.961, 3.013, 23.559], [6.963, 9.704, 22.027], [8.71, 3.342, 21.743], [8.645, 6.19, 19.468], [8.713, 8.588, 21.743], [-0.038, 9.703, 22.028], [6.958, 0.571, 23.501], [0.057, 4.733, 19.87], [8.776, 5.708, 15.969], [-0.09, 9.998, 19.874], [8.709, 1.868, 23.129], [5.212, 3.342, 21.745], [1.619, 0.815, 19.384], [5.215, 5.87, 21.553], [7.594, 1.348, 15.678], [5.286, 10.155, 18.101], [1.815, 0.15, 15.701], [9.065, 4.814, 14.154], [3.465, 0.568, 23.5], [1.715, 3.339, 21.74], [-0.036, 3.012, 23.552], [8.82, 0.818, 19.498], [5.211, 0.619, 21.541], [3.464, 8.263, 23.557], [7.067, 2.037, 19.395], [1.714, 8.589, 21.742], [-0.027, 7.214, 19.434], [5.215, 7.117, 23.139], [7.13, 4.221, 16.106], [3.452, 3.441, 18.278], [5.211, 1.864, 23.13], [3.435, 7.287, 19.737], [3.52, 4.694, 19.894], [-0.045, 0.571, 23.499], [5.32, 0.987, 19.496], [1.969, 7.474, 17.577], [1.751, 6.22, 19.465], [7.098, 10.046, 19.914], [1.757, 2.316, 17.861], [8.754, 10.181, 17.603], [6.96, 5.822, 23.517], [8.712, 7.119, 23.139], [3.46, 3.011, 23.559], [3.464, 4.455, 22.034], [1.711, 0.616, 21.547], [4.724, 7.266, 15.033], [3.463, 5.821, 23.508], [5.095, 7.53, 17.865], [9.016, 2.475, 12.21], [0.818, 3.458, 13.968], [1.808, 9.116, 14.495], [-0.11, 8.426, 17.695], [10.258, 7.101, 15.951], [-0.027, 4.435, 16.312], [5.412, 0.609, 16.059], [6.282, 8.761, 13.384], [5.356, 7.558, 11.606], [1.894, 4.869, 17.936], [0.093, 5.266, 12.636], [9.254, 2.734, 14.289], [7.396, 0.655, 12.896], [6.908, 7.233, 19.768], [6.916, 8.702, 18.13], [8.981, 2.186, 17.647], [5.295, 5.291, 15.544], [1.538, 6.006, 15.915], [5.105, 4.84, 17.78], [1.315, 9.003, 12.003]]}, "notes_on_the_results": {"known_limit": "Where our DFT code holds a lanthanide's 4f shell in the core, it uses pslibrary's PAW files with an added f projector. That projector was set by agreement with VASP, so a repeat in VASP isn't wholly independent. "}, "run_times": ["melt and quench of 2 cells with the learned potential PET-MAD, 64 runs (164 atoms): 2,667 to 5,602 s each on 4 vCPUs (AMD EPYC, Intel Xeon).", "r²SCAN relaxation in our DFT code, 127 runs (164 atoms): 112 to 2,844 s each on 16 vCPUs (AMD EPYC, Intel Xeon).", "HSE06 single point in our DFT code, 4 runs (164 atoms): 563 to 2,771 s each on 16 vCPUs (AMD EPYC, Intel Xeon)."]}